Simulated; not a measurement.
{"formula": "C4H5AgN2", "space_group": "P2_1/c", "property": "point defect", "of": {"defect": "O on N's site", "site": ["N", "4e", 0.3353, 0.746, 0.3643]}, "method": {"name": "HSE06 supercell at one k-point, with the atoms held where r²SCAN+rVV10 left them after a search in PBEsol, and corrected for its size", "program": "VASP 6.6.1, with our DFT code for the band gap and the permittivities, and pydefect 0.10.1 for the correction"}, "notes": ["Only the nearest neighbours are listed, so longer bonds may be left out.", "The remaining notes are on the crystal's structure and ground state.", "The gap in r²SCAN+rVV10 is typically 20 to 30% too narrow, by our tests."], "caution": "Some of these results are doubtful; see the notes after them.", "values": {"host_band_gap_eV": 4.58, "stable_charges": [1, -1], "further_charges_may_be_stable": true, "transition_levels": [{"charges": "+1/-1", "above_valence_band_eV": 2.6, "below_conduction_band_eV": 1.98}]}, "structure": {"cell": {"a": 7.372, "b": 5.81, "c": 12.807, "beta": 121.6}, "sites": [["Ag", "2a", 0, 0, 0], ["Ag", "2b", 0.5, 0, 0], ["C", "4e", 0.1565, 0.0655, 0.2717], ["C", "4e", 0.2646, 0.5464, 0.8818], ["C", "4e", 0.2666, 0.7368, 0.2443], ["C", "4e", 0.308, 0.5442, 0.1842], ["N", "4e", 0.1581, 0.5724, 0.685], ["N", "4e", 0.3353, 0.746, 0.3643], ["H", "4e", 0.0805, 0.2317, 0.2492], ["H", "4e", 0.1595, 0.4795, 0.1054], ["H", "4e", 0.2975, 0.4918, 0.9704], ["H", "4e", 0.3848, 0.0973, 0.7482], ["H", "4e", 0.4125, 0.598, 0.1517]], "relaxed_in": "r²SCAN+rVV10", "starting_structure": "a measured one from the Crystallography Open Database"}, "ground_state": {"method": "r²SCAN+rVV10", "program": "our DFT code", "energy_above_hull_meV_per_atom": 194, "magnetic_order": "none"}, "notes_on_the_results": {"notes": ["Charges from +1 to −3 were calculated, in a supercell of 96 atoms whose images lie 9.4 Å apart. There, at one mean-value k-point, away from Γ, VASP relaxed 22 defect structures with PBEsol, and then, with r²SCAN+rVV10, the best at each charge that the defect held. A relaxation stops, often at its first step in the second functional, once it is predicted to gain under 4 meV more in the first or 8 meV in the second, and that gain is counted. One that runs out of steps may have up to 50 meV left. The size correction (after Kumagai and Oba) uses a static permittivity taken as 3.3 to 3.9 by axis. In our DFT code's perturbation theory with r²SCAN a polar vibration is too near zero in frequency to fix the permittivity, and that vibration is taken as real and very soft. Of two sites it is on the one that is lowest at a charge of +1, by 0.03 eV in PBEsol. Its other charges were started only there, and on another site its levels may differ.", "VASP then ran HSE06 on four of the defect's structures and on the perfect cell, with the atoms held. Those are the states that were stable in r²SCAN or might become so, and the hybrid hasn't tested any other charge. The valence-band top is the perfect cell's highest level, moved by r²SCAN's step from its k-point to the true top, and the gap of 4.6 eV is HSE06's by our DFT code.", "As the Fermi level rises through the gap, the defect's charge goes from +1 to −1. (+1/−1) lies 2.60 eV above the valence-band top and 1.98 eV below the conduction-band bottom. It takes more than one electron at once, but there the charge 0 lies 0.06 eV higher, so near that a negative U isn't shown.", "Counting from the valence-band top, the study from r²SCAN+rVV10's energies, in the same gap, has (+1/−1) at 2.44 eV; (−1/−2) at 4.44 eV. Not all of that study's levels are settled.", "At a charge of +1, it has 2 C at 1.37 to 1.39 Å, where N had 2 C at 1.34 to 1.38 Å. At a charge of −1, it has 1 C at 1.28 Å, where N had 2 C at 1.34 to 1.38 Å (of which 1 C is now 2.79 Å away), and lies 0.5 Å off the site, and one C atom has moved 0.9 Å away from the defect's site.", "At a charge of +1, HSE06 leaves a force of 0.9 eV/Å, net of any in the perfect cell, on an atom, so that state might gain up to some tenths of an eV by relaxing.", "At a charge of −3 at least one starting structure didn't settle, or rearranged the whole cell, and is left out.", "HSE06 often makes so wide a gap too narrow, by a few tenths of an eV or, in the widest, by over 2 eV, so levels may lie further from one edge or both than is given, and one just inside the true gap may be missed.", "The remaining notes are on the crystal's structure and ground state.", "Its volume ends 7% smaller than in the measured structure from which it began. The calculation leaves out thermal and zero-point expansion."], "on_the_method": {"known_error": "Twenty donors' levels were 0.13 eV from measured ones on average, but the eight deeper than 0.1 eV were 0.3 off and the worst 1.2."}}, "run_times": {"this_property": ["Our DFT code, r²SCAN single point (48 atoms, 18 k-points): 17 s on 4 vCPUs (AMD EPYC).", "Our DFT code, r²SCAN single point (48 atoms, 90 k-points): 19 s on 16 vCPUs (AMD EPYC).", "Our DFT code, r²SCAN single point with band energies, 2 runs (48 atoms, 18 k-points): 11 s (bands at 26 k-points) and 19 s (bands at 73 k-points) on 16 vCPUs (AMD EPYC).", "Our DFT code, HSE06 single point with band energies (48 atoms, 18 k-points, bands at 3 k-points): 2.9 min on 16 vCPUs (AMD EPYC).", "Our DFT code, r²SCAN single point with band energies (48 atoms, 48 k-points, bands at 4 k-points): 10 s on 16 vCPUs (AMD EPYC).", "Our DFT code, r²SCAN DFPT Γ-point phonons, permittivity and Born charges with their ground state (48 atoms, 18 k-points, further k-points of its own for the field's response): 92 s on 16 vCPUs (AMD EPYC).", "pydefect, finite-size charge corrections, 32 runs: 2 to 4 s each on 4 vCPUs (AMD EPYC), summing to 84 s.", "Its runs, timed or not, include those on the perfect crystal, and the semilocal search for the defect's structures."]}}